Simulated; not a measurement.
{"formula": "Ba2V2TeO10", "space_group": "Pbca", "property": "electric field gradients and quadrupole couplings", "method": {"name": "r²SCAN", "program": "dft", "known_error": "In our tests on 74 crystals, 83 quadrupole couplings of various elements lay typically 10% from the measured ones, and within 25% four times in five, though small ones can be far off."}, "notes": ["The gradients are for atoms at rest. Vzz is the tensor's principal value of largest size. A coupling is the size of eQVzz/h, for the isotope's tabulated quadrupole moment Q (Stone, IAEA, INDC(NDS)-0833, 2021). A site's number counts its element's sites in the structure's order.", "Spin–orbit coupling is left out, which can move the gradients at and beside Te. In our tests it moved some heavy elements' by next to nothing, and Bi's in Bi₂Se₃ by over half.", "The remaining notes are on the crystal's structure and ground state.", "In our tests on thirteen oxides of pentavalent V, the gap in r²SCAN was from 13% narrower than the measured one to 30% wider, and more often wider."], "caution": "Some of these results are doubtful; see the notes after them.", "structure": {"cell": {"a": 7.184, "b": 12.254, "c": 9.576}, "sites": [["Ba", "8c", 0.0219, 0.1454, 0.3954], ["V", "8c", 0.2235, 0.101, 0.7601], ["Te", "4a", 0, 0, 0], ["O", "8c", 0.0652, 0.5835, 0.8309], ["O", "8c", 0.0904, 0.1372, 0.9274], ["O", "8c", 0.1214, 0.5591, 0.3423], ["O", "8c", 0.2228, 0.2269, 0.6975], ["O", "8c", 0.2366, 0.5157, 0.6006]], "relaxed_in": "r²SCAN", "starting_structure": "a guess, made by putting other elements into another crystal's structure, and relaxing or resizing it with learned potentials"}, "values": {"sites": {"Ba": {"Vzz_1e21_V_per_m2": -4.3, "asymmetry": 0.92, "isotope": "137Ba", "quadrupole_coupling_size_MHz": 24.5, "highest_NQR_line_MHz": 13.9}, "V": {"Vzz_1e21_V_per_m2": -4.07, "asymmetry": 0.83, "Vzz_axis": "at 29° to its shortest bond (to O)", "isotope": "51V", "quadrupole_coupling_size_MHz": 5.12, "highest_NQR_line_MHz": 1.02}, "Te": {"Vzz_1e21_V_per_m2": -14.9, "asymmetry": 0.35}, "O1": {"Vzz_1e21_V_per_m2": -2.78, "asymmetry": 0.52, "isotope": "17O", "quadrupole_coupling_size_MHz": 1.72, "highest_NQR_line_MHz": 0.492}, "O2": {"Vzz_1e21_V_per_m2": 8.7, "asymmetry": 0.72, "isotope": "17O", "quadrupole_coupling_size_MHz": 5.38, "highest_NQR_line_MHz": 1.49}, "O3": {"Vzz_1e21_V_per_m2": 11.1, "asymmetry": 0.38, "isotope": "17O", "quadrupole_coupling_size_MHz": 6.89, "highest_NQR_line_MHz": 2.01}, "O4": {"Vzz_1e21_V_per_m2": 2.52, "asymmetry": 0.6, "isotope": "17O", "quadrupole_coupling_size_MHz": 1.56, "highest_NQR_line_MHz": 0.442}, "O5": {"Vzz_1e21_V_per_m2": 10.0, "asymmetry": 0.36, "isotope": "17O", "quadrupole_coupling_size_MHz": 6.21, "highest_NQR_line_MHz": 1.82}}}, "ground_state": {"method": "r²SCAN", "program": "dft", "energy_above_hull_meV_per_atom": 0, "magnetic_order": "none"}, "notes_on_the_results": {"notes": ["By Löwdin's projections, V's d orbitals hold 3.21 electrons, and dxy + dx²−y² − (dxz + dyz)/2 − dz² is −0.14, with z along the axis of Vzz. These counts move charge from anions to cations, so they compare only between sites with like neighbours, and to about 0.03 electron. A positive imbalance makes Vzz more positive, but uneven p orbitals, which aren't counted, often outweigh it.", "Where the asymmetry is near 1, Vzz's sign and axis say little."]}, "run_times": {"this_property": ["r²SCAN single point with electric field gradients (60 atoms, 48 k-points): 32 s on 16 vCPUs (AMD EPYC).", "r²SCAN single point (60 atoms, 48 k-points): 50 s on 16 vCPUs (AMD EPYC).", "Together these used 22 vCPU-minutes."]}}